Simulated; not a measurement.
{"property": "XPS core-level shifts at a defect", "host": "rutile SnO₂", "formula": "SnO2", "space_group": "P4_2/mnm", "defect": "S on a site of O", "symbol": "S_O(0)", "charge": 0, "series": ["Core-level shifts of the host's atoms around a guest on a site of O in rutile SnO₂"], "method": "Every value is calculated by DFT, and not measured, in the plane-wave PAW program VASP 6.6.1. The cell has 120 sites, on a lattice from r²SCAN in our DFT code, with one mean-value k-point, a cutoff of 410 eV and the PAW files O, S_GW and Sn_d. The start is the lowest state of this charge in an earlier search of many sites, shapes and spins, in r²SCAN and HSE06. Its relaxation is in the meta-GGA r²SCAN, as a closed shell. That state's bonds, charges and core levels are used to choose at most three atoms, within 5.5 Å of the defect. On that structure, r²SCAN, the screened hybrid HSE06 and the GGA PBEsol give each one's binding energy as the difference of two total energies (ΔSCF), without and with a whole core hole. Its electron leaves the cell, the valence electrons relax, and the atoms and the other core electrons are held. The hole has no spin, and there is no spin–orbit coupling. Such an energy holds a constant of the PAW file, so only its shift is given, from a reference in the same supercell. Our own code aligns each cell with the perfect one by its far atoms' core levels, and takes out the potential of a charged defect's images, as Kumagai and Oba's point charges (Phys. Rev. B 89, 195205) in the crystal's calculated static permittivity. Bader charges are from critic2, with the smooth valence density summed in the whole density's basins, so they can differ from all-electron ones. The warm-ups start from neutral atoms' density, which in a charged cell draws a harmless warning from VASP's mixer (BRMIX).", "definitions": "A positive shift is to a higher binding energy. It's that between two peaks of one sample, with one Fermi level, in the limit of few defects. A defect that moves the Fermi level also moves all the peaks together, which isn't counted. A charged defect's own potential is counted, with no screening by free carriers or by a nearby defect of the other sign. The initial-state part is from the Kohn–Sham core level in the ground state, and the screening part is the rest, which is negative where the electrons screen the hole better than at the reference. The final state is the one that an SCF with a closed shell reached, and there are no satellites, widths or intensities. Few atoms lie beside a dilute defect, so a shift doesn't show that its peak could be seen. A small v is a vacancy.", "lab_check": "This method missed its lab check, whose mark was a mean miss of 25%. On 36 shifts of a host's atom with one or two known bonds changed, r²SCAN's mean miss was 0.63 eV, or 56% of the measured shifts' mean size (59% in HSE06 and 52% in PBEsol). Of the 34 that were measured at 0.3 eV or more, it gave 33 the right sign and 1 almost no shift, but it gave the smaller shift of Si–H in silicon the wrong sign. All are lines of O, C, Si, Ge or As, so no metal's line was checked, and none was measured at a lone defect in a bulk crystal. They are of the same bond at a surface, at an interface or in a film, where its strain, screening and charge differ. Our shift was too large in 13 of the 14 where our defect was charged (mostly O–H), and too small in 15 of the 22 where it was neutral. On 6 shifts between two forms of a guest, mostly in heavily doped or implanted samples, r²SCAN's mean miss was 2.55 eV (89%), with every sign right. Most of that miss is from two shifts in SiO₂ between forms of opposite charge, which it made about 2.5 times too large.", "known_error": "In our tests in r²SCAN, a cell about twice as large moved 35 shifts at 16 charged defects by a mean 0.02 eV (1.5% of their mean size) and at most 0.08, and 12 shifts at 6 neutral ones by a mean 0.04 eV (6%) and at most 0.15, at a deep defect in silicon. A cutoff of 600 eV with harder PAW files for the light elements moved 20 shifts by a mean 0.01 eV (0.7%). Like atoms' core levels in the perfect cells differ by up to 0.04 eV, and mostly by under 0.01, so a shift of under 0.1 eV means little. Searching 47 defects again, with three times the random moves, found a state that was over 0.1 eV lower at 5 of their 154 stable charges (3%), all in oxides.", "notes": ["S's own line isn't given, as this defect is the reference for S's other forms in this crystal."], "lines": [{"line": "Sn 3d", "atom": "Sn2", "which": "the Sn whose bonds the defect changes most, or one of several such, which is on or near a site of its own, 2.3 Å from the nearest part of the defect", "neighbours_in_r²SCAN": "5 O at 1.94 to 2.12 Å and 1 S at 2.31 Å", "Bader_charge_in_r²SCAN_e": 2.46, "against": "the line of Sn in the perfect crystal", "shift_eV": {"r²SCAN": -0.06, "HSE06": -0.06, "PBEsol": -0.05}, "agreement_between_methods": "The three methods agree that it's within 0.1 eV of zero. They span 0.01 eV.", "parts_in_r²SCAN_eV": {"initial_state": 0.11, "screening": -0.17}, "alignment_and_images_included_in_r²SCAN_eV": 0.11, "reference_sites_in_r²SCAN": [{"neighbours": "6 O at 2.06 to 2.07 Å", "Bader_charge_e": 2.58}]}, {"line": "O 1s", "atom": "O17", "which": "of the O at and around the defect, the one with the largest initial-state shift, which is on or near a site of its own, 4.2 Å from the nearest part of the defect", "neighbours_in_r²SCAN": "3 Sn at 1.94 to 2.04 Å", "Bader_charge_in_r²SCAN_e": -1.28, "against": "the line of O in the perfect crystal", "shift_eV": {"r²SCAN": 0.46, "HSE06": 0.48, "PBEsol": 0.45}, "agreement_between_methods": "The three methods agree on the sign. They span 0.03 eV, or 6% of their mean size.", "parts_in_r²SCAN_eV": {"initial_state": 0.3, "screening": 0.16}, "alignment_and_images_included_in_r²SCAN_eV": 0.11, "reference_sites_in_r²SCAN": [{"neighbours": "3 Sn at 2.06 to 2.07 Å", "Bader_charge_e": -1.29}]}, {"line": "O 1s", "atom": "O7", "which": "of the O at and around the defect, the one with the largest negative initial-state shift, which is on or near a site of its own, 2.8 Å from the nearest part of the defect", "neighbours_in_r²SCAN": "3 Sn at 2.03 to 2.10 Å", "Bader_charge_in_r²SCAN_e": -1.29, "against": "the line of O in the perfect crystal", "shift_eV": {"r²SCAN": -0.25, "HSE06": -0.24, "PBEsol": -0.21}, "agreement_between_methods": "The three methods agree on the sign. They span 0.04 eV, or 17% of their mean size.", "parts_in_r²SCAN_eV": {"initial_state": -0.18, "screening": -0.07}, "alignment_and_images_included_in_r²SCAN_eV": 0.11, "reference_sites_in_r²SCAN": [{"neighbours": "3 Sn at 2.06 to 2.07 Å", "Bader_charge_e": -1.29}]}], "structure_in_r²SCAN": {"shape": "One S lies 0.40 Å from a 3-fold site of O, with 3 Sn at 2.31 to 2.34 Å and 5 O at 2.82 to 2.85 Å.", "largest_force_eV_per_Å": 0.03, "triplet_above_the_closed_shell_at_this_structure_and_k_point_eV": 2.45, "nearest_and_most_shifted_atoms": {"columns": "atom, x, y and z (Å from the defect's middle), Bader charge (e), and initial-state shift (eV; O 1s and Sn 3d) from its own site in the perfect crystal, or for one of the defect's own atoms from its reference", "rows": ["S1 0.000 0.000 0.000 -0.90 –", "Sn2 -1.912 -1.297 0.000 +2.46 +0.11", "Sn3 0.823 1.388 1.694 +2.45 +0.07", "Sn4 0.823 1.388 -1.693 +2.45 +0.07", "O5 1.670 2.273 0.000 -1.28 -0.02", "O6 2.309 -0.092 1.652 -1.29 -0.17", "O7 2.309 -0.091 -1.651 -1.29 -0.18", "O8 -0.869 -2.171 1.625 -1.28 -0.12", "O9 -0.869 -2.172 -1.624 -1.28 -0.12", "O10 1.656 -2.568 0.000 -1.28 +0.08", "O11 -2.677 -0.261 -1.620 -1.29 +0.02", "O12 -2.677 -0.261 1.620 -1.29 +0.02", "O13 -0.193 0.340 -3.214 -1.29 -0.08", "O14 -0.194 0.340 3.214 -1.29 -0.08", "O15 -0.731 2.736 -1.614 -1.29 +0.01", "O16 -0.731 2.736 1.614 -1.29 +0.01", "O17 -3.280 -2.674 0.000 -1.28 +0.30", "O18 1.664 2.246 3.287 -1.28 +0.21", "O19 1.664 2.246 -3.287 -1.28 +0.21", "O20 -3.164 -2.585 -3.199 -1.29 -0.13", "O21 -3.164 -2.586 3.200 -1.29 -0.13"]}, "primitive_cell_Å": ["0.0000 0.0000 3.2007", "4.7596 0.0000 0.0000", "0.0000 4.7596 0.0000"], "supercell_matrix": [[-2, 2, -1], [2, -1, -2], [-2, -2, 1]], "nearest_image_Å": 12.4}, "run_times": ["r²SCAN relaxation in VASP, with core levels and a triplet's single point (120 atoms): 601 s on 16 vCPUs (Intel Xeon).", "r²SCAN relaxation of the perfect cell in VASP, with core levels (120 atoms): 275 s on 16 vCPUs (AMD EPYC).", "r²SCAN single point in VASP, and its Bader charges in critic2, 2 runs (120 atoms): 169 to 205 s each on 16 vCPUs (AMD EPYC).", "r²SCAN single points without a core hole and with each, in VASP, from a semilocal warm-up, 3 runs (120 atoms): 376 to 481 s each on 16 vCPUs (AMD EPYC).", "HSE06 single point without a core hole, in VASP, from a semilocal warm-up, 2 runs (120 atoms): 693 to 873 s each on 16 vCPUs (AMD EPYC).", "HSE06 single point with a core hole, in VASP, from a semilocal warm-up, 5 runs (120 atoms): 601 to 1,626 s each on 16 vCPUs (AMD EPYC, Intel Xeon).", "PBEsol single points without a core hole and with each, in VASP, from a semilocal warm-up, 3 runs (120 atoms): 220 to 341 s each on 16 vCPUs (AMD EPYC).", "PBEsol single point without a core hole, in VASP, from a semilocal warm-up (120 atoms): 95 s on 16 vCPUs (Intel Xeon)."]}